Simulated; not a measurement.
{"formula": "GeSiF6", "space_group": "Fmmm", "property": "refractive index and optical absorption", "method": {"name": "r²SCAN+rVV10 by independent particles, moved to HSE06's gap, without excitons, local fields, phonons or spin–orbit coupling", "program": "dft", "known_error": "In our tests on 54 crystals with direct gaps over 1.2 eV, it missed the refractive index measured below the gap by 3% on average, while Abbe numbers were about a quarter too high, and absorption near the edge was often only half the measured."}, "notes": ["Local fields would lower the index and the absorption most for light polarised perpendicular to its layers. In our tests on four layered semiconductors, that index less the one within the layers was 0.2 to 0.6 too high, so a large birefringence may be half the real one, and a small one many times too small or of the wrong sign.", "The onsets rest on HSE06's gap, which is too narrow in such halides, and leave out excitons, which lower a real edge and so take back part of that error. In our tests on five, that gap lay from 1.5 eV under the measured edge of absorption to 0.3 above it.", "Coordinates of k are in the reciprocal axes of the conventional cell.", "The remaining notes are on the crystal's structure and ground state.", "The gap of a halide in r²SCAN+rVV10 is typically 25 to 35% too narrow, by our tests."], "structure": {"cell": {"a": 6.348, "b": 7.787, "c": 10.04}, "sites": [["Ge", "4a", 0, 0, 0], ["Si", "4b", 0, 0, 0.5], ["F", "8h", 0, 0.2804, 0], ["F", "16n", 0.1901, 0, 0.3825]], "relaxed_in": "r²SCAN+rVV10", "starting_structure": "a calculated one from the Alexandria database"}, "values": {"refractive_index_at_long_wavelengths": 1.47, "electronic_permittivity": 2.17, "refractive_index_at_589_nm": 1.49, "refractive_index_at_589_nm_by_polarisation": {"along a": 1.53, "along b": 1.48, "along c": 1.46}, "birefringence_at_long_wavelengths": 0.067, "birefringence_at_589_nm": 0.067, "abbe_number": 43, "onset_of_direct_absorption_at_1_per_μm_eV": 6.37, "onset_above_band_gap_eV": 0.45, "onset_of_direct_absorption_at_10_per_μm_eV": 6.37, "direct_absorption_at_589_nm_per_μm": 0, "efficiency_of_an_ideal_solar_cell_0.5_μm_thick_by_direct_absorption_percent": 0.0}, "ground_state": {"method": "r²SCAN+rVV10", "program": "dft", "energy_above_hull_meV_per_atom": 121, "magnetic_order": "none"}, "notes_on_the_results": {"notes": ["Every transition is moved up by 1.12 eV, which makes the least direct gap 6.37 eV, as in HSE06. The band gap in HSE06 is 5.93 eV, and without phonons nothing is absorbed between the two.", "The transition across r²SCAN+rVV10's least direct gap, at a point near k = (0.74, 0.05, 0), is allowed: its Kane energy 2|p|²/m is 1.01 eV, as a mean over polarisations (0.00 along a, 0.00 along b and 3.0 along c).", "The polarisations' onsets lie close together: their spread, from where one reaches 1 per μm to where all do, is 0.02 eV.", "Up to 13 eV, the mean ε₂, smoothed by 0.1 eV, has 5 peaks, of which the lowest in energy and the most prominent are 2.3 at 6.5 eV, 4.1 at 8.4 eV, 1.5 at 10.1 eV and 1.4 at 11.6 eV."]}, "run_times": {"this_property": ["HSE06 single point with band energies (8 atoms, 45 k-points, bands at 7 k-points): 9 s on 16 vCPUs (AMD EPYC).", "r²SCAN+rVV10 single point with independent-particle optics (8 atoms, 144 k-points, 36-point k-mesh for the optics, 57 bands, k·p interpolation between the k-points): 23 s on 4 vCPUs (AMD EPYC).", "r²SCAN+rVV10 single point with independent-particle optics (8 atoms, 144 k-points, 1 k-point for the optics, 17 empty bands): 13 s on 4 vCPUs (AMD EPYC).", "Together these used 4.8 vCPU-minutes."]}}